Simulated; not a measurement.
{"formula": "Sr3Mg2Al4", "space_group": "C2/m", "property": "optical response and colour of a metal", "method": {"name": "r²SCAN", "program": "dft", "known_error": "In our tests on 21 metals, its reflectance near 633 nm missed the measured one by 4 percentage points in the median, but by 19 to 28 in copper, TiN and AuAl₂, and in an earlier test by 38 in VN."}, "notes": ["The spectrum is that of independent particles, without local fields or spin–orbit coupling. The free electrons' damping isn't calculated, but taken as 0.1 eV. The transitions between bands are smeared by 0.1 eV, and their lifetimes, which would smooth peaks and dips, are left out.", "A reflectance is a flat surface's at normal incidence, and the colour is that of its mirror reflection in daylight. They and ε are means over polarisations. The film is free-standing and has that mean ε, and the sunlight is AM1.5G. The sphere is far smaller than the wavelength, and a value for a range is a mean over photon energy.", "The lowest plasmon is taken as the first energy at which ε₁ rises through zero with an ε₂ under 2, or under 5 if that zero is sharp. The strongest peak of energy loss can lie far higher. Over 8 eV ε₁ often grazes zero, so the plasmon can be many eV wide, and another zero could have counted. Its energy hasn't been tested against measurement."], "structure": {"cell": {"a": 12.012, "b": 4.79, "c": 9.459, "beta": 107.53}, "sites": [["Sr", "2a", 0, 0, 0], ["Sr", "4i", 0.3666, 0, 0.3097], ["Mg", "4i", 0.3287, 0, 0.6609], ["Al", "4i", 0.0807, 0, 0.4243], ["Al", "4i", 0.2679, 0, 0.9387]], "relaxed_in": "r²SCAN", "starting_structure": "a calculated one from the Alexandria database"}, "values": {"unscreened_plasma_energy_of_free_electrons_eV": 2.97, "least_unscreened_plasma_energy_over_polarisations_eV": 2.26, "polarisation_of_plasmon_and_onset": "in the direction in which the crystal conducts best", "lowest_plasmon_eV": 11.05, "interband_onset_eV": null, "reflectance_percent": {"450 nm": 53, "550 nm": 57, "633 nm": 55, "650 nm": 55}, "permittivity_at_633_nm": {"ε1": -2.5, "ε2": 18}, "interband_ε2": {"0.5 eV": 46, "0.75 eV": 36, "1 eV": 29, "1.25 eV": 24, "1.5 eV": 17, "2 eV": 18, "3 eV": 11, "5 eV": 3.4}, "plasmonic_quality_−ε1/ε2_at_633_nm": 0.14, "colour_CIELAB": {"L*": 80, "a*": -2, "b*": 3, "C*": 3}, "sunlight_absorbed_by_an_opaque_piece_percent": 43, "daylight_through_a_10_nm_film_percent": 28, "width_of_hyperbolic_range_eV": 0.0, "absorption_of_a_small_sphere_in_water_um2_per_um3": {"400 to 700 nm": 20, "700 to 1350 nm": 6.5}, "mean_interband_ε2_from_800_to_2500_nm": 29}, "ground_state": {"method": "r²SCAN", "program": "dft", "energy_above_hull_meV_per_atom": 72, "magnetic_order": "none"}, "notes_on_the_results": {"notes": ["The free electrons' plasma energy is 2.97 eV (3.3 along b, 3.2 at 9° from a and 2.3 nearly perpendicular to the ab plane). The plasmon is given for light polarised in the direction in which the crystal conducts best. With the transitions between bands, the lowest plasmon lies at 11.05 eV, where that polarisation's ε₁ rises through zero and ε₂, with the free electrons' part, is 0.16.", "For light polarised in the direction in which the crystal conducts best, the ε₂ of the transitions between bands is already over 1 at 0.3 eV, the lowest energy that is looked at, so no onset is given. A clear window, in which it stays under 1 just above the plasmon, is looked for only where the plasmon lies under 5 eV.", "At 633 nm, depending on the polarisation, the reflectance runs from 51 to 58%, a contrast of 6 points by the unrounded values.", "The absorption of a small sphere of it in water has no strong, clear peak between 0.5 and 5 eV, but rises to 154 μm² per μm³ by 5 eV. The sphere's plasmon needs ε₁ near −3.5 and a small ε₂.", "From 0.82 eV to 1.81 eV, ε₁ is negative for one polarisation and positive for another, and that is the widest of several such stretches. But to count as hyperbolic it has to be larger in size than ε₂ in both, and no such range is 0.05 eV wide. Within that stretch it comes nearest at 1.52 eV, where ε is −4.7 + 17i along b and 5.6 + 20i along c."]}, "run_times": {"this_property": ["r²SCAN single point with independent-particle optics (9 atoms, 240 k-points, 118 bands, k·p interpolation between the k-points): 3.3 min on 4 vCPUs (Intel Xeon)."]}}